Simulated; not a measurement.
{"step": "AlH3F* + TaF4* → TaHF4* + AlH2F*", "face": "Al₃Ta(110)", "about": "Part of a network of reactions for the thermal atomic layer deposition of Al3Ta on itself. The slab was cut from the crystal at rev-vdW-DF2's lattice (a = 3.846, c = 8.550 Å), and is 8.1 Å thick, with its lowest 57% of atoms held and Al outermost. In rev-vdW-DF2 it had the lowest surface energy of 23 endings of 9 low-index faces that aren't polar, each in its smallest cell, at chemical potentials midway between those of the film's equilibria with its two neighbouring solids. In rev-vdW-DF2's tests of this slab with Cl, CO and an adatom, a finer k-mesh than the energies' moved an energy of adsorption by up to 0.01 eV (0.7%), a wider cell (where the site was the same) by 0.01 eV (0.6%), and more held layers by 0.04 eV (2.3%), where the percentages are of those energies' mean size.", "method": "Plane-wave PAW DFT in our DFT code. rev-vdW-DF2 made the structures and vibrations, from starts that learned potentials proposed, and r²SCAN+rVV10, optB88-vdW and RPBE are single points on those structures. optB88-vdW is close kin to rev-vdW-DF2, so their agreement shows little, and RPBE has no dispersion, so it binds large fragments too weakly. A star marks what is adsorbed. Each fragment is alone in its cell on a clean face, where a film that grows is crowded and rough. Energies are electronic, with no zero-point energy unless they say so. The slab is Al66Ta18, with its lowest 48 atoms held, in a cell of 1.40 nm² by 25 Å, with a dipole correction. Its k-mesh is 2×2 shifted for structures and 3×3 for energies, which are extrapolated from a Gaussian smearing of 0.2 eV. Each energy had a search for lower electronic states. rev-vdW-DF2's also tested for a magnet, and the other methods have spin only where it found one. Wavenumbers are with the slab held still, so by the reduced mass the stretch of a bond to one of its atoms is too low, by up to about half where that atom is much the lighter. Reactants and products are each at their lowest found, and apart, from runs that aren't among those timed here. Atoms count as bonded within 1.22 times the sum of their covalent radii plus 0.1 Å, and hollows of different stacking aren't told apart.", "search": "The learned potential PET-MAD began 18 scans and 40 guesses with the bonds half made, and refined the lowest, which it also tried at 24 other places. Another learned potential climbed from 32 copies of the lowest tops. DFT tried 2 of the lowest paths, and a lower one may exist. Moves between sites and conformers are taken to be faster than the step. One calculator jumped between all these structures, which is the likely cause of any warning on its trajectory's energy.", "known_errors": ["Against 15 barriers of small molecules on Ru, Rh, Ir and NiAl, derived from measurements (three are those of functionals that match molecular beams, one of them RPBE), the mean absolute error was 0.41 eV (46% of the mean size) in rev-vdW-DF2, 0.50 (55%) in r²SCAN+rVV10, 0.35 (39%) in optB88-vdW and 0.16 (18%) in RPBE. On average rev-vdW-DF2 put the 7 from the gas 0.56 eV (77%) too low, the 5 splittings on the surface 0.29 eV (31%) too low and the 3 recombinations 0.28 eV (22%) too high. In rev-vdW-DF2, 29 differences between them of over 0.2 eV (0.87 on average) were 58% off, and 86% had the right sign. So rev-vdW-DF2 missed our pass mark (0.2 eV and 25%, with differences under 50% off and 85% right in sign). RPBE met it. Trends between faces are barely tested. No measured case had a halogen, a precursor or a large ligand, or was on Mo or a silicide.", "In all 26 whole reactions that were checked against tabulated enthalpies (of metal halides, carbonyls and RuO₄), all four methods put the way from the gaseous precursor to the film too far uphill, by a mean 1.6 to 1.9 eV a molecule (47% to 57% of the mean size). Their spread doesn't show this error, and how it's shared among the steps is unknown.", "A random 162 steps were searched again on PET-MAD alone, about three times as hard and from another seed. In rev-vdW-DF2 its top was over 0.1 eV lower (about 14% of a typical barrier) in 24, and that much higher in 11. Only 10 of the lower ones were converged saddles that lead to the products, and those were at most 0.5 eV lower.", "As a test of the program alone, VASP made r²SCAN+rVV10 single points on the same structures for 1099 steps of smaller fragments without spin. Its barriers differed from our DFT code's by a mean 0.004 eV (0.6% of their mean size), and by at most 0.03."], "outcome": "The top is a saddle that was converged on DFT's forces, with a negative curvature along its mode. DFT relaxations from its two sides gave the structures before and after it. Those could stop at 0.05 eV/Å, so either may be a shelf and no true minimum. The saddle's mode hardly changes the reacting Al–H or H–Ta distance, so it's mainly another motion, such as a turn, a slide or an approach to the slab.", "top_above_the_reactants_eV": {"rev-vdW-DF2": 0.32, "r²SCAN+rVV10": 0.32, "optB88-vdW": 0.32, "RPBE": 0.3, "range": "0.02 eV, 6% of their mean size (0.00 eV without RPBE)"}, "reaction_energy_eV": {"rev-vdW-DF2": -0.24, "r²SCAN+rVV10": -0.28, "optB88-vdW": -0.27, "RPBE": -0.22, "range": "0.06 eV, 24% of their mean size (0.04 eV without RPBE)", "signs": "agree"}, "rates": {"about": "By transition-state theory, at kT/h over the highest in free energy of the top and the two sides, with no tunnelling, diffusion or count of equivalent paths. Where two fragments meet, a constant is per site, and is to be multiplied by both coverages. The adsorbate's atoms vibrate harmonically on a rigid slab, with imaginary modes and those under 50 cm⁻¹ raised to that, which understates the entropy of what is loosely bound.", "°C": [200, 300, 400], "forward": {"rev-vdW-DF2_zero_point_change_to_the_top_eV": -0.01, "rev-vdW-DF2_prefactor_over_the_top_at_300_°C_per_s": "1.3e+13", "log10_rate_constant_per_s": {"rev-vdW-DF2": [9.7, 10.3, 10.8], "r²SCAN+rVV10": [9.7, 10.4, 10.8], "optB88-vdW": [9.8, 10.4, 10.8], "RPBE": [9.9, 10.5, 11.0], "range": [0.2, 0.2, 0.2], "range_without_RPBE": [0.1, 0.1, 0.0]}}, "backward": {"rev-vdW-DF2_zero_point_change_to_the_top_eV": -0.08, "rev-vdW-DF2_prefactor_over_the_top_at_300_°C_per_s": "1.4e+13", "log10_rate_constant_per_s": {"rev-vdW-DF2": [7.9, 8.9, 9.6], "r²SCAN+rVV10": [7.5, 8.5, 9.3], "optB88-vdW": [7.7, 8.7, 9.4], "RPBE": [8.4, 9.3, 9.9], "range": [0.9, 0.8, 0.6], "range_without_RPBE": [0.4, 0.4, 0.3]}}}, "in_rev-vdW-DF2": {"apart": {"AlH3F*": "Al to 4 Al and 1 Ta; F to 1 Al; H to 1 Al (×3)", "TaF4*": "Ta to 4 Al and 1 Ta; F to 1 Al (×4)", "AlH2F*": "Al to 3 Al and 1 Ta; F to 1 Al; H to 1 Al", "TaHF4*": "Ta to 4 Al and 1 Ta; F to 1 Al (×3); H to 1 Al"}, "along_the_path": {"before": {"eV_against_the_top_on_the_structures_mesh": -0.12, "parting_Al1–H3_Å": 1.78, "forming_H3–Ta6_Å": 3.58, "bonded": "Al to 4 Al and 1 Ta; F to 1 Al (×4); H to 1 Al (×3); Ta to 4 Al and 1 Ta"}, "top": {"eV_against_the_top_on_the_structures_mesh": 0.0, "parting_Al1–H3_Å": 1.97, "forming_H3–Ta6_Å": 3.31, "bonded": "Al to 4 Al and 1 Ta; F to 1 Al (×4); H to 1 Al (×2); Ta to 4 Al and 1 Ta"}, "after": {"eV_against_the_top_on_the_structures_mesh": -0.56, "parting_Al1–H3_Å": 3.28, "forming_H3–Ta6_Å": 1.92, "bonded": "Al to 4 Al and 1 Ta; F to 1 Al (×4); H to 1 Al (×2); Ta to 4 Al and 1 Ta"}}, "at_the_top": {"bonds_to_the_slab_Å": {"Al1–Ta(s)": [2.76], "Al1–Al(s)": [2.77, 2.78, 2.82, 2.85], "F2–Al(s)": [1.94], "H3–Al(s)": [1.69], "H5–Al(s)": [1.72], "Ta6–Ta(s)": [2.68], "Ta6–Al(s)": [2.94, 2.95, 3.05, 3.17], "F8–Al(s)": [2.02], "F9–Al(s)": [1.86], "F10–Al(s)": [2.0]}, "own_bonds_Å": {"Al1–F2": 1.85, "Al1–H3": 1.97, "Al1–H4": 1.63, "Al1–H5": 1.91, "Ta6–F7": 1.89, "Ta6–F8": 2.02, "Ta6–F9": 2.09, "Ta6–F10": 2.01}, "bader_charge_e": -2.81, "bader_charges_e": {"Al1": 1.9, "F2": -0.95, "Ta6": 1.65, "F7": -0.66, "F8": -0.81, "F9": -0.84, "F10": -0.81}, "work_function_eV": {"clean": 4.01, "with_it": 4.42}, "d_band_centre_of_the_bonded_atoms_when_clean_eV": 0.47, "largest_move_of_a_slab_atom_Å": 0.17, "wavenumbers_cm-1": "210i 66 87 98 112 145 149 156 178 183 201 209 228 250 259 294 343 413 461 471 481 504 612 639 653 862 910 1367 1457 1689", "structure_Å": "Al1 0.00 0.00 1.40; F2 1.20 1.32 1.88; H3 -1.35 1.42 1.60; H4 -1.04 -0.92 2.25; H5 1.29 -1.37 1.73; Ta6 -2.68 4.45 1.54; F7 -1.13 3.76 2.37; F8 -3.90 2.90 1.96; F9 -1.63 6.23 1.87; F10 -4.15 5.77 1.88; Ta(s) 0.04 0.03 -1.36; Al(s) 1.43 -2.04 0.16; Al(s) -1.30 2.03 0.03; Al(s) -1.35 -2.05 0.01; Al(s) 1.45 2.09 0.12; Ta(s) -2.66 4.33 -1.13; Al(s) -4.15 6.51 0.03; Al(s) -4.09 2.17 0.09; Al(s) -1.26 6.56 0.07"}}, "run_times": ["a search for a fragment's poses with the learned potential PET-MAD (89 atoms): 222 s on 16 vCPUs (Intel Xeon).", "a search for a step's saddles with the learned potential PET-MAD (94 atoms): 1,259 s on 16 vCPUs (AMD EPYC).", "rev-vdW-DF2 search for a saddle and its ends in our DFT code, with the learned potential PET-MAD choosing the steps (94 atoms): 850 s on 16 vCPUs (AMD EPYC).", "rev-vdW-DF2 relaxation of a slab in our DFT code (84 atoms): 35 s on 16 vCPUs (AMD EPYC).", "rev-vdW-DF2 single point on a slab in our DFT code, with a search for lower electronic states, 3 runs (84 to 94 atoms): 18 to 263 s each on 16 vCPUs (AMD EPYC).", "r²SCAN+rVV10 single point on a slab in our DFT code, with a search for lower electronic states, 2 runs (84 to 94 atoms): 126 to 304 s each on 16 vCPUs (AMD EPYC, Intel Xeon).", "optB88-vdW single point on a slab in our DFT code, with a search for lower electronic states, 2 runs (84 to 94 atoms): 29 to 48 s each on 16 vCPUs (AMD EPYC).", "RPBE single point on a slab in our DFT code, with a search for lower electronic states, 2 runs (84 to 94 atoms): 28 to 61 s each on 16 vCPUs (AMD EPYC).", "searches for saddles and their ends with a learned potential, and not DFT (94 atoms): 8 s on one shared H100.", "rev-vdW-DF2 force constants of an adsorbate by finite differences in our DFT code, 2 runs (94 atoms): 369 to 424 s each on 16 vCPUs (AMD EPYC)."]}